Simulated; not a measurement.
{"material": "Ta₅Si₃ on CdZnTe₂(001)", "family": "metallic compounds on III–V and II–VI semiconductors", "design": {"semiconductor": "CdZnTe2", "face": "(001)", "contact": "Ta5Si3"}, "name": "Ta₅Si₃ on CdZnTe₂(001)", "semiconductor": "CdZnTe2", "semiconductor_face": "(001)", "contact": "Ta5Si3", "contact_structure": "relaxed from COD 1528331", "contact_space_group": "I4/mcm", "spin": "none, so any magnetic order is left out", "terminating_element": null, "segregated_element": null, "method": "Periodic cells of alternating semiconductor and contact, each with two interfaces and its own orientation of the contact, which takes the strain. The learned potential PET-MAD chose each cell's endings and arrangement. Our DFT code then relaxed all but the semiconductor's middle in r²SCAN (with that build's own PAW datasets, at 480 eV). That build's own runs of the bulk crystals set its energies and levels against tables of the crystals' lattices, energies of formation and HSE06 band edges. Those tables and the comparison with measurements were made beforehand, with older builds of our DFT code. A barrier joins r²SCAN's Fermi level to the bulk's HSE06 band edges through the electrostatic potential in that middle, with spin–orbit coupling in the valence edge. It and the interface energy are means of the cell's two interfaces. The interface energy is against the bulk semiconductor and the strained contact, whose strain energy is the learned potential's, at the chemical potentials given, which are in the middle of any range that is left free, and against the pure element for any added atoms. That with no reservoir has each cell at the potentials that favour it least, of those that the two crystals allow with the difference between the two mixed elements held as given. A relaxation has settled once its forces are under 0.12 eV/Å and the next step promises under 0.03 eV, or once they are under 0.35 eV/Å and two steps have gained under 0.03 eV.", "check_against_measurements": {"summary": "This method failed its comparison with measurements on such contacts. Against 47 published barriers of cleanly laid contacts on III–V crystals, nearly all pure metals and two on an antimony-covered face, it was 0.30 eV off (root mean square), and 0.19 eV too low on average. The difference between two contacts on one crystal was 0.22 eV off, which is worse than the 0.17 eV of predicting none, though the difference between two semiconductors under one metal did beat that. These compounds, the ordered alloys and interface energies are unchecked. So these values are this method's, and aren't known to be a real contact's.", "properties": {}}, "notes": ["with one cell, the barrier is that of the arrangement found, and another search could give a different one", "every interface is clean and at 0 K; the search lets the outer 3 to 4 Å of each crystal mix, which for a reactive metal can take up most or all of the contact, as that may be only 11 Å thick", "the search is short and can miss the lowest arrangement, and the barriers have no image lowering or band bending", "the k-mesh is shifted to leave out the zone's centre, so states at a band's very edge aren't sampled; a negative barrier means that the Fermi level lies in the band, and its size is rough", "VASP supplied the band edges' small steps from the k-mesh to the true extrema, and the spin–orbit shift", "the two mixed elements' chemical potentials differ as the energies of formation of CdTe and ZnTe do, or as nearly as the contact allows", "CdZnTe₂ is an ordered crystal, which stands for the alloy with equal parts", "a parent compound's calculated gap is 0.2 to 0.4 eV too narrow, so this crystal's is probably narrower than the real alloy's", "the comparison with measurements above has no II–VI crystal; in a separate one, electron barriers on ZnS, ZnTe and CdTe were nearly 0.4 eV too low"], "caution": "Some of these results are doubtful; see the notes after them.", "electron_barrier_eV": 1.07, "hole_barrier_eV": 0.4, "hse06_band_gap_eV": 1.48, "interface_energy_J_per_m2": 1.43, "interface_energy_with_no_reservoir_J_per_m2": 2.27, "values_are": "means over the cells", "cells_without_a_result": 0, "barrier_standard_error_eV": 0.23, "barrier_standard_error_is": "from the difference between a cell's two interfaces", "chemical_potentials_against_the_elements_eV": {"Cd": -0.56, "Zn": -0.56, "Te": -0.56, "Ta": -0.53, "Si": -0.89}, "cells": [{"contact_face": "(001)", "contact_strains_percent": [-3.2, -3.2], "area_angstrom2": 39.9, "formula": "Cd8Si14Ta28Te18Zn7", "electron_barrier_eV": 1.07, "hole_barrier_eV": 0.4, "interface_energy_J_per_m2": 1.43, "rough_electron_barriers_at_the_semiconductors_upper_and_lower_faces_from_the_field_in_its_middle_eV": [1.3, 0.84], "k_mesh": [4, 4, 1], "largest_force_eV_per_angstrom": 0.046, "relaxation_settled": true, "thickest_mixed_layer_angstrom": 0.0, "contact_atoms": 42, "contact_atoms_over_3.6_angstrom_from_the_semiconductors": 30, "structure_from_the_learned_potential": {"lattice_angstrom": [[4.468, 4.468, 0.0], [-4.468, 4.468, 0.0], [2.284, -0.097, 42.943]], "species": ["Ta", "Ta", "Ta", "Ta", "Si", "Si", "Ta", "Ta", "Ta", "Ta", "Te", "Te", "Cd", "Cd", "Te", "Te", "Zn", "Zn", "Te", "Te", "Cd", "Cd", "Te", "Te", "Zn", "Zn", "Te", "Te", "Cd", "Cd", "Te", "Te", "Zn", "Zn", "Te", "Te", "Cd", "Cd", "Te", "Te", "Zn", "Te", "Te", "Ta", "Ta", "Ta", "Ta", "Si", "Si", "Ta", "Ta", "Ta", "Ta", "Si", "Si", "Ta", "Si", "Si", "Ta", "Ta", "Ta", "Ta", "Ta", "Si", "Si", "Ta", "Ta", "Ta", "Ta", "Si", "Si", "Ta", "Si", "Si", "Ta"], "cartesian_positions_angstrom": [[-0.756, 2.235, -16.389], [-2.224, 5.231, -16.389], [2.244, 3.702, -16.387], [0.776, 6.702, -16.383], [-4.459, 4.469, -15.293], [0.009, 4.468, -15.294], [-0.82, 6.698, -14.005], [0.837, 2.234, -14.003], [-2.222, 3.635, -13.997], [2.242, 5.299, -13.996], [0.011, 4.464, -12.316], [-4.46, 4.465, -12.32], [-2.226, 6.693, -11.236], [-2.23, 2.229, -11.216], [-0.004, 6.7, -9.302], [0.005, 2.232, -9.302], [0.001, -0.002, -7.843], [0.001, 4.466, -7.843], [2.234, 4.468, -6.376], [-2.234, 4.468, -6.376], [2.234, 2.234, -4.653], [2.234, 6.702, -4.653], [0.0, 6.702, -2.929], [0.0, 2.234, -2.929], [0.0, 0.0, -1.464], [0.0, 4.468, -1.464], [2.234, 4.468, -0.0], [-2.234, 4.468, -0.0], [2.234, 2.234, 1.724], [2.234, 6.702, 1.724], [0.0, 6.702, 3.447], [0.0, 2.234, 3.447], [0.0, 0.0, 4.912], [0.0, 4.468, 4.912], [2.234, 4.468, 6.376], [-2.234, 4.468, 6.376], [2.232, 2.236, 8.12], [2.243, 6.698, 8.122], [0.004, 6.911, 9.861], [0.006, 2.022, 9.875], [-0.063, 4.468, 10.341], [-2.116, 4.386, 12.698], [2.244, 4.377, 12.708], [0.064, 8.083, 14.465], [-1.394, 2.133, 14.479], [1.502, 2.129, 14.48], [0.06, 5.186, 14.5], [2.296, 4.369, 15.754], [-2.18, 4.371, 15.758], [0.06, 3.609, 16.834], [-1.413, 6.606, 16.839], [1.534, 6.604, 16.846], [0.057, 0.66, 16.85], [0.056, 7.758, 18.686], [-1.099, 2.14, 18.686], [-2.178, 4.371, 18.652], [1.217, 2.14, 18.685], [0.056, 5.442, 18.685], [2.293, 4.372, 18.654], [1.534, 6.604, 20.501], [0.059, 0.66, 20.5], [0.059, 3.613, 20.503], [-1.418, 6.602, 20.503], [2.292, 4.37, 21.699], [-2.176, 4.37, 21.7], [-1.417, 2.136, 22.9], [0.059, 5.128, 22.901], [1.536, 2.136, 22.901], [0.06, 8.082, 22.902], [0.057, 3.292, 24.719], [-1.098, 6.605, 24.719], [2.292, 4.37, 24.743], [1.218, 6.604, 24.72], [0.058, 0.977, 24.721], [-2.175, 4.37, 24.743]]}, "structure_relaxed_in_r2scan": {"lattice_angstrom": [[4.468, 4.468, 0.0], [-4.468, 4.468, 0.0], [2.284, -0.098, 42.977]], "species": ["Ta", "Ta", "Ta", "Ta", "Si", "Si", "Ta", "Ta", "Ta", "Ta", "Te", "Te", "Cd", "Cd", "Te", "Te", "Zn", "Zn", "Te", "Te", "Cd", "Cd", "Te", "Te", "Zn", "Zn", "Te", "Te", "Cd", "Cd", "Te", "Te", "Zn", "Zn", "Te", "Te", "Cd", "Cd", "Te", "Te", "Zn", "Te", "Te", "Ta", "Ta", "Ta", "Ta", "Si", "Si", "Ta", "Ta", "Ta", "Ta", "Si", "Si", "Ta", "Si", "Si", "Ta", "Ta", "Ta", "Ta", "Ta", "Si", "Si", "Ta", "Ta", "Ta", "Ta", "Si", "Si", "Ta", "Si", "Si", "Ta"], "cartesian_positions_angstrom": [[-0.758, 2.232, -16.379], [-2.224, 5.228, -16.382], [2.244, 3.702, -16.382], [0.777, 6.7, -16.379], [-4.458, 4.466, -15.269], [0.01, 4.466, -15.269], [-0.792, 6.7, -13.995], [0.814, 2.232, -13.995], [-2.225, 3.694, -13.982], [2.243, 5.246, -13.989], [0.013, 4.466, -12.268], [-4.462, 4.469, -12.268], [-2.229, 6.698, -11.23], [-2.229, 2.236, -11.253], [-0.003, 6.702, -9.309], [0.005, 2.234, -9.31], [-0.001, 0.001, -7.832], [-0.0, 4.468, -7.832], [2.234, 4.468, -6.376], [-2.234, 4.468, -6.376], [2.234, 2.234, -4.653], [2.234, 6.702, -4.653], [0.0, 6.702, -2.929], [0.0, 2.234, -2.929], [0.0, 0.0, -1.464], [0.0, 4.468, -1.464], [2.234, 4.468, 0.0], [-2.234, 4.468, 0.0], [2.234, 2.234, 1.724], [2.234, 6.702, 1.724], [0.0, 6.702, 3.447], [0.0, 2.234, 3.447], [0.0, 0.0, 4.912], [0.0, 4.468, 4.912], [2.234, 4.468, 6.376], [-2.234, 4.468, 6.376], [2.237, 2.235, 8.115], [2.247, 6.7, 8.114], [0.01, 6.916, 9.863], [0.009, 2.025, 9.871], [-0.017, 4.472, 10.291], [-2.071, 4.4, 12.694], [2.182, 4.38, 12.694], [0.059, 8.195, 14.373], [-1.378, 2.11, 14.449], [1.464, 2.109, 14.466], [0.061, 5.283, 14.547], [2.308, 4.37, 15.714], [-2.192, 4.366, 15.715], [0.058, 3.609, 16.778], [-1.416, 6.605, 16.819], [1.536, 6.605, 16.83], [0.058, 0.648, 16.866], [0.058, 7.759, 18.693], [-1.105, 2.143, 18.683], [-2.176, 4.373, 18.626], [1.224, 2.144, 18.68], [0.058, 5.432, 18.671], [2.293, 4.374, 18.624], [1.54, 6.602, 20.514], [0.059, 0.655, 20.514], [0.059, 3.62, 20.52], [-1.422, 6.603, 20.514], [2.293, 4.37, 21.719], [-2.174, 4.37, 21.719], [-1.422, 2.134, 22.922], [0.06, 5.124, 22.923], [1.541, 2.134, 22.922], [0.06, 8.084, 22.921], [0.06, 3.296, 24.745], [-1.104, 6.603, 24.747], [2.294, 4.368, 24.811], [1.223, 6.603, 24.747], [0.06, 0.973, 24.745], [-2.174, 4.368, 24.812]]}}], "notes_on_the_results": {"notes": ["in cell 1 the two interfaces together are rich in the semiconductor's anions, as the search could choose among a face's endings and add atoms; a real contact with fewer to draw on could have another barrier", "the search could add or remove atoms at the chemical potentials given, as if from a reservoir, and the interface energy includes what that gained; had the two crystals been their only source, with pure elements left over or the alloy's proportions shifted, the same cells would give 2.27 J/m², or less if those elements reacted in turn", "along (001) this ordered alloy is a stack of pure planes, and the search tried only three of each face's four endings, so which parent compound's layer meets the contact, and a surplus of up to a plane, may come from that limit or from only a slight preference"]}, "run_times": ["structure search with the learned potential PET-MAD, 2 runs (75 to 148 atoms): 364 to 643 s each on 16 vCPUs (Intel Xeon).", "r²SCAN relaxation of a contact's cell in our DFT code (75 atoms): 107 s on 16 vCPUs (AMD EPYC).", "r²SCAN single point of a contact's cell in our DFT code (75 atoms): 254 s on 16 vCPUs (Intel Xeon).", "r²SCAN single point of the bulk semiconductor in our DFT code (4 atoms): 4 s on 16 vCPUs (AMD EPYC).", "r²SCAN single points of the bulk references in our DFT code, 2 runs (4 to 16 atoms): 5 to 14 s each on 8 vCPUs (AMD EPYC).", "r²SCAN single points of the bulk references in our DFT code, 5 runs (1 to 3 atoms): 3 to 6 s each on 16 vCPUs (AMD EPYC)."]}